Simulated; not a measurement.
{"kind": "a ferroelectric domain wall in a random alloy", "material": "Hf₀.₈₀₆Ce₀.₁₉₄O₂", "phase": "the polar orthorhombic phase (Pca2₁), with its long axis a, its polar and spacer layers of oxygen stacked along b, and its polar axis c. Its non-polar parent is taken as the cubic fluorite", "condition": "on its own relaxed lattice", "wall": "180° wall on (010), with the tetragonal pattern kept and the polar layers in register", "domains": "B is A under the operation (−a,b,−c) about a cation's site of the cubic fluorite. The tetragonal pattern is the oxygen columns' alternating shift along a.", "route": "As the wall moves, each oxygen stays within its own tetrahedron of cations.", "method": "Plane-wave PAW DFT at 0 K, with no applied field and no zero-point energy, in the DFT code, whose builds are named with the runs below. The main method is r²SCAN+rVV10, on whose forces the structures were relaxed. The periodic cell has 216 sites and two walls, and is 46 Å long. It holds one random arrangement (number 1), with the guests spread evenly over the planes, and its lattice is the single domain's, relaxed in the host's shape. The wall's energy is the mean of four walls, from two cells in which the domains have changed places, so that the alloy's local preference for either domain cancels. One wall was then put at four places, 5.1 Å apart, which climbing elastic bands join. The learned potential PET-MAD proposed starts and steps. It relaxed 6 shaken copies of each single domain, 11 of each place of the wall and several starting paths for each band, and DFT tried the lowest. A copy of a single domain in which a row had reversed wasn't counted, though in a rich alloy one can be lower. The values in r²SCAN, PBEsol, LDA and HSE06 are single points on the main method's structures, stretched as each one's lattice of the pure host is, which tend to agree better than separate relaxations would. At this wall the LDA can favour the form halfway through a step, where it usually has no point. So its barriers, which count from a band's ends, can lie far under its highest climbs, as they did by 21 to 69% in three alloys that are rich in Zr. In a rich alloy the pure host's stretch leaves the other methods under stress. The DFT code's energies are on a shifted 2×2×1 k-mesh, at a cutoff of 540 eV (510 in HSE06). Its search for lower electronic states was on for each of those points, which were closed shells, without spin.", "numerical_checks": "One arrangement in a small cell is only a sample. Along one series of AlScN the wall's energy strayed from a smooth trend by up to about 20%. Barriers hold only for the cell that is named, since in AlN eight lone defects' effects on one changed by 100% of their mean size, on average, in a cell of twice the area.", "series": ["The 180° wall on (010), with the tetragonal pattern kept and the polar layers in register, moving so that each oxygen stays within its own tetrahedron of cations, in HfO₂ alloyed with Ce, in arrangement 1, changing the share of its Hf that is replaced", "The 180° wall on (010), with the tetragonal pattern kept and the polar layers in register, moving so that each oxygen stays within its own tetrahedron of cations, in HfO₂ with about 19% of its Hf replaced, in arrangement 1, changing the guests"], "lab_check": "No measured wall energy, barrier or binding energy was found for HfO₂ or ZrO₂, so these values are unchecked. Of the first twelve 180° walls calculated in Hf₀.₅Zr₀.₅O₂, the main method's lowest is the one that is locally Pbca, which is the one that has been imaged (PMC8814215). That is a weak test, since earlier calculations agree. A preprint's line scans find more La at two of HfO₂'s walls than in the domains (arXiv:2603.15041), and our mark, set beforehand, was that La paired with a vacancy binds by over 0.05 eV at more than half of the walls. It does so at four of the six that were calculated, one of them by only 0.07 eV, and the other two give no binding, since the vacancy hops. That too is weak, as it tests only a sign, and our rule for telling a hop was settled after those runs.", "doubts": ["Some of these results are doubtful; see the notes after them."], "wall_energy_mJ_per_m2": {"r²SCAN+rVV10": 186, "r²SCAN": 172, "PBEsol": 165, "LDA": 169, "HSE06": 174}, "agreement": "The methods agree on the sign of the wall's energy, and span 11% of the largest value.", "frame": "The wall lies in the xy plane, with the domain A above it and B below, and a step moves it upwards, so that B grows. From the non-polar parent, A's cations are shifted against its anions towards +x, and B's towards −x, and at a 90° wall both towards +z as well. A row is a line of atoms along x.", "steps": [{"band": 1, "cations_beside_the_oxygens_that_move": {"Hf": 7, "Ce": 1}, "barrier_upwards_and_downwards_eV": {"r²SCAN+rVV10": [0.076, 0.163], "r²SCAN": [0.083, 0.157], "PBEsol": [0.056, 0.159], "LDA": [0.028, 0.185], "HSE06": [0.093, 0.103]}}, {"band": 2, "cations_beside_the_oxygens_that_move": {"Hf": 13, "Ce": 3}, "barrier_upwards_and_downwards_eV": {"r²SCAN+rVV10": [0.18, 0.112], "r²SCAN": [0.213, 0.133], "PBEsol": [0.164, 0.09], "LDA": [0.133, 0.043], "HSE06": [0.185, 0.145]}}], "in_r²SCAN+rVV10": {"lattice_Å": {"a": 5.291, "b": 5.107, "c": 5.14}, "shift_between_the_domains_as_a_share_of_the_pure_host's": 0.89, "wall's_area_in_the_cell_Å2": 54.4, "pure_host's_wall_energy_mJ_per_m2": 420, "bonds_and_charges": {"about": "An ion's neighbours are the counter-ions within 1.27 times the mean of its three shortest bonds.", "in_a_single_domain": {"O": {"least_and_most_Bader_charge": [-1.39, -1.23]}, "Hf": {"ions_by_number_of_neighbours": {"7": 58}, "shortest_mean_longest_bond_Å": [1.987, 2.154, 2.364], "least_and_most_Bader_charge": [2.71, 2.74]}, "Ce": {"ions_by_number_of_neighbours": {"7": 13, "8": 1}, "shortest_mean_longest_bond_Å": [2.09, 2.29, 2.677], "least_and_most_Bader_charge": [2.41, 2.42]}}, "within_2.9_Å_of_the_walls": {"O": {"least_and_most_Bader_charge": [-1.39, -1.23]}, "Hf": {"ions_by_number_of_neighbours": {"6": 1, "7": 13}, "shortest_mean_longest_bond_Å": [1.988, 2.154, 2.401], "least_and_most_Bader_charge": [2.71, 2.74]}, "Ce": {"ions_by_number_of_neighbours": {"7": 1, "8": 1}, "shortest_mean_longest_bond_Å": [2.126, 2.318, 2.455], "least_and_most_Bader_charge": [2.41, 2.42]}}}}, "gap_on_the_k-mesh,_which_misses_Γ,_in_a_single_domain_and_with_the_walls_eV": {"r²SCAN+rVV10": [2.04, 1.79], "HSE06": [3.53, 3.2]}, "structure_in_r²SCAN+rVV10": {"about": "The atoms within 2.9 Å of the plane where the domains were joined, in Å.", "cell": [[5.14, 5.291, 0.0], [-5.14, 5.291, 0.0], [-0.39, -0.171, 46.083]], "atoms": ["O 1.357 1.661 -2.420", "O -1.185 6.556 -2.812", "O 1.665 4.228 -2.694", "O 4.311 3.778 -2.556", "O 1.445 7.003 -2.584", "O -1.217 1.074 -2.371", "O -3.384 4.419 -2.327", "O -1.006 3.694 -2.606", "Hf 0.226 0.023 -1.282", "Hf 2.862 2.797 -1.420", "Ce 0.149 5.360 -1.302", "Hf -2.335 2.692 -1.327", "O 1.202 1.000 0.243", "O -1.251 6.900 -0.130", "O 1.443 3.637 -0.131", "O 3.973 4.259 -0.134", "O 1.253 6.332 0.243", "O -1.373 1.563 0.175", "O -3.770 3.599 -0.051", "O -1.224 4.136 -0.026", "Hf 0.038 2.695 1.164", "Hf -2.663 4.995 1.237", "Hf 0.025 7.966 1.199", "Hf 2.665 5.137 1.202", "O 0.628 1.692 2.823", "O -1.707 6.171 2.548", "O 1.086 4.237 2.301", "O 3.602 3.501 2.229", "O 0.886 7.094 2.805", "O -4.231 4.388 2.354", "O -1.596 3.445 2.426"]}, "notes_on_the_results": {"doubts": ["One of those two cells sheared by 0.6 Å, so a layer of it may have turned towards the monoclinic phase.", "As those two cells relaxed, 6 of their 36 rows moved by over a third of a reversal, so the walls aren't all flat.", "From 1 of its four places the wall slid to another, or rows away from it reversed, so no mean barrier is given."]}, "run_times": ["r²SCAN+rVV10 relaxation of the unit cell, with starts or steps proposed by the learned potential PET-MAD, and its Berry phases (12 atoms): 73 s on 8 vCPUs (AMD EPYC).", "r²SCAN+rVV10 relaxations and elastic bands of a clean wall in the DFT code, with starts or steps proposed by the learned potential PET-MAD (108 atoms): 2,751 s on 8 vCPUs (AMD EPYC).", "r²SCAN+rVV10 single points, with a search for lower electronic states (108 atoms): 905 s on 8 vCPUs (AMD EPYC).", "r²SCAN+rVV10 relaxations of the alloy's two single domains, in the DFT code, with starts or steps proposed by the learned potential PET-MAD (216 atoms): 1,300 s on 16 vCPUs (AMD EPYC).", "r²SCAN+rVV10 relaxations of the alloy with the wall at one place, in the DFT code, with starts or steps proposed by the learned potential PET-MAD, 5 runs (216 atoms): 532 to 1,403 s each on 16 vCPUs (AMD EPYC, Intel Xeon).", "r²SCAN+rVV10 elastic bands of one step of the wall, in the DFT code, with starts or steps proposed by the learned potential PET-MAD, 2 runs (216 atoms): 6,763 to 10,431 s each on 16 vCPUs (AMD EPYC, Intel Xeon).", "r²SCAN+rVV10 single points, with a search for lower electronic states (216 atoms): 3,509 s on 16 vCPUs (Intel Xeon).", "r²SCAN relaxation of the unit cell, with starts or steps proposed by the learned potential PET-MAD, and its Berry phases (12 atoms): 61 s on 8 vCPUs (AMD EPYC).", "r²SCAN single points, with a search for lower electronic states (216 atoms): 2,919 s on 16 vCPUs (AMD EPYC).", "PBEsol relaxation of the unit cell, with starts or steps proposed by the learned potential PET-MAD, and its Berry phases (12 atoms): 63 s on 8 vCPUs (AMD EPYC).", "PBEsol single points, with a search for lower electronic states (216 atoms): 3,353 s on 16 vCPUs (Intel Xeon).", "LDA relaxation of the unit cell, with starts or steps proposed by the learned potential PET-MAD, and its Berry phases (12 atoms): 55 s on 8 vCPUs (AMD EPYC).", "LDA single points, with a search for lower electronic states (216 atoms): 2,663 s on 16 vCPUs (AMD EPYC).", "HSE06 relaxation of the unit cell, with starts or steps proposed by the learned potential PET-MAD (12 atoms): 63 s on 8 vCPUs (AMD EPYC).", "HSE06 single points, with a search for lower electronic states (216 atoms): 425 s on one H100."]}